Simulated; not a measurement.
{"material": "amorphous Hf₅₄Si₄₆ oxynitride with 50% N", "nominal_atomic_percent": {"Hf": 20.77, "N": 30.77, "O": 30.77, "Si": 17.69}, "how_its_cells_were_made": "The learned potential PET-MAD-S 1.6 cooled 6 melts of about 100 atoms (starting temperature 4200 to 4400 K) at 93 to 98 K/ps, with its pressure corrected to DFT's, to 45% of their starting temperature, and then to 300 K in a few ps. VASP, in r²SCAN+rVV10 without spin, then relaxed each glass's atoms and volume at 0 K. Springs kept the hot anions from pairing. So fast a quench leaves more disorder than a real glass has, and the composition may really crystallise or unmix.", "cell": "Number 3 of 6. One cell's values scatter about the glass's.", "atoms_in_the_cell": {"Hf": 20, "N": 30, "O": 29, "Si": 17}, "structure": {"method": "A learned potential's quench, last relaxed in r²SCAN+rVV10 by our DFT code.", "cubic_cell_side_angstrom": 10.446, "positions_angstrom": {"Hf": [[7.73, 0.79, 0.59], [9.68, 7.31, 1.52], [9.29, 3.41, 2.39], [2.27, 8.24, 1.54], [7.6, 8.29, 6.36], [5.45, 2.93, 2.8], [7.33, 6.05, 3.52], [4.73, 3.69, 10.22], [6.39, 0.81, 5.22], [1.05, 4.93, 10.24], [2.23, 5.3, 3.29], [5.56, 9.93, 8.46], [2.29, 3.72, 6.93], [2.44, 2.63, 1.63], [0.09, 6.23, 7.38], [4.73, 5.39, 5.66], [3.56, 6.73, 8.66], [9.29, 9.9, 3.45], [7.93, 6.82, 9.14], [0.52, 9.73, 6.62]], "N": [[8.52, 3.25, 8.58], [8.15, 7.98, 0.36], [3.68, 8.67, 7.59], [0.25, 0.06, 4.76], [9.21, 9.22, 7.52], [2.56, 8.14, 9.97], [1.91, 5.52, 8.28], [5.78, 2.96, 8.64], [6.14, 7.26, 2.05], [6.03, 4.5, 4.22], [0.63, 7.72, 6.06], [1.5, 1.26, 0.35], [4.53, 1.94, 1.1], [0.02, 2.8, 4.13], [1.56, 0.03, 8.29], [4.24, 3.5, 6.34], [9.43, 0.32, 10.0], [2.8, 4.06, 0.26], [0.36, 9.23, 1.61], [7.56, 2.81, 0.94], [9.35, 7.78, 3.62], [7.2, 2.47, 6.25], [3.61, 9.84, 2.05], [6.0, 9.84, 0.32], [8.53, 4.45, 4.42], [7.18, 2.11, 3.68], [7.32, 0.74, 8.54], [3.89, 0.08, 9.58], [10.39, 4.15, 6.67], [3.19, 2.5, 8.52]], "O": [[0.82, 2.84, 8.71], [0.96, 4.0, 2.13], [9.61, 1.11, 1.96], [4.74, 6.13, 10.21], [6.67, 8.21, 8.24], [2.66, 5.1, 5.24], [5.7, 9.28, 6.04], [5.04, 0.94, 6.99], [9.76, 3.94, 0.32], [5.46, 4.63, 1.56], [7.32, 5.15, 9.97], [3.49, 3.68, 3.11], [3.28, 9.73, 4.95], [9.93, 6.31, 9.34], [0.35, 5.57, 4.42], [7.9, 9.92, 5.0], [8.52, 6.57, 7.17], [9.72, 1.3, 7.34], [3.54, 6.47, 2.12], [4.81, 1.09, 3.88], [1.02, 6.44, 1.14], [4.09, 7.28, 5.19], [1.72, 1.98, 6.02], [1.64, 7.42, 3.47], [8.79, 5.5, 2.1], [7.57, 9.79, 2.21], [4.98, 5.98, 7.52], [6.83, 6.93, 5.16], [2.23, 1.24, 3.46]], "Si": [[10.07, 4.17, 5.0], [4.46, 0.2, 0.74], [0.16, 0.29, 0.78], [0.35, 7.28, 4.46], [7.27, 3.4, 4.83], [3.49, 0.15, 3.58], [1.03, 1.55, 4.63], [8.95, 0.17, 8.39], [2.78, 9.44, 8.89], [8.23, 3.81, 10.17], [7.19, 2.39, 7.95], [4.99, 6.21, 1.39], [4.13, 8.68, 5.92], [6.84, 8.61, 1.25], [1.92, 1.51, 9.12], [4.57, 2.43, 7.56], [9.93, 2.87, 7.76]]}}, "density": {"method": "The volume that VASP's r²SCAN+rVV10 gave after the learned potential's quench.", "known_error": "It was 4% from the measured density (root mean square) in 45 oxide glasses and dense films.", "g_per_cm3": 7.18}, "thermal_conductivity": {"method": "Calculated by the harmonic theory of Allen and Feldman, in r²SCAN+rVV10 without spin, by our plane-wave PAW DFT code. That relaxed the cell's atoms again at its volume, to 0.003 eV/Å, and found its force constants by perturbation theory, at 500 eV and Γ. They were interpolated to 4×4×4 wavevectors, with the long-ranged forces of the Born charges. A mode's diffusivity sums its couplings to the others by the heat flux, and we gave that sum's delta function a Gaussian's standard deviation of 1.5 meV, which is four spacings of the lower half of the modes. The modes have Bose–Einstein statistics, and the structure is frozen at every temperature. Anharmonicity, the long free paths of sound waves, any electrons' heat and a film's interfaces are left out.", "known_error": "It usually reads low, and it failed its check on films. For about 55 bulk oxide glasses at room temperature, it gave a median 0.8 of the measured value, and 0.65 to 1.1 for eight in ten. About a quarter of those were measured as diffusivities, which we multiplied by our own heat capacities. For 19 oxide and nitride films the median was 0.8 too, but that range was 0.5 to 1.6, and it predicted the changes between one laboratory's films no better than assuming none. In–Zn and In–Ga–Zn oxides read 0.45 to 0.75, and no oxide of Hf or Zr could be checked. Other temperatures are nearly unchecked, and the cold values can be much lower still, as Si₃N₄'s was at 100 K.", "at_300_k_w_per_m_k": 0.735, "along_x_y_and_z_at_300_k_w_per_m_k": [0.731, 0.713, 0.761], "by_temperature_w_per_m_k": {"100 K": 0.306, "150 K": 0.449, "200 K": 0.569, "250 K": 0.663, "300 K": 0.735, "400 K": 0.832, "500 K": 0.89, "600 K": 0.927}}, "dielectric_response": {"method": "Perturbation theory in r²SCAN+rVV10 by our DFT code, on a shifted 2×2×2 mesh, with the ions' part from the harmonic modes at Γ. One soft mode can dominate that part in a cell.", "known_error": "These weren't themselves checked against measurements. In 356 oxide cells both constants were a median 2% above those of a method in VASP, whose static constant erred by about 25% against measured oxides. That one was 1.6 to 1.8 times too high for five of nine films with much La or Zr, and only 0.4 to 0.6 of the four highest measured constants, those of Nb₂O₅, SrTa₂O₆, LaLuO₃ and a bismuth borate.", "electronic_dielectric_constant": 4.75, "static_dielectric_constant": 15.6, "mean_born_charges_e": {"Hf": 4.74, "N": -2.79, "O": -2.41, "Si": 3.45}}, "run_times": ["r²SCAN+rVV10 relaxation, perturbation theory with a field and Allen–Feldman sums in our DFT code (96 atoms): 636 s on 16 vCPUs (AMD EPYC)."]}